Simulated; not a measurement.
{"fragment": "MoHCp(CO)3", "formula": "MoC8H6O3", "abbreviations": {"Cp": "cyclopentadienyl, C5H5"}, "face": "Mo(110)", "about": "Part of a network of reactions for the thermal atomic layer deposition of Mo on itself. The slab was cut from the crystal at rev-vdW-DF2's lattice (a = 3.149 Å), and is 6.7 Å thick, with its lowest 50% of atoms held. In rev-vdW-DF2's tests of this slab with Cl, CO and an adatom, a finer k-mesh than the energies' moved an energy of adsorption by up to 0.03 eV (1.5%), a wider cell (where the site was the same) by 0.02 eV (0.8%), and more held layers by 0.02 eV (0.9%), where the percentages are of those energies' mean size. ", "method": "Plane-wave PAW DFT. rev-vdW-DF2 made the structures and vibrations, from starts that learned potentials proposed, and r²SCAN+rVV10, optB88-vdW and RPBE are single points on those structures. optB88-vdW is close kin to rev-vdW-DF2, so their agreement shows little, and RPBE has no dispersion, so it binds large fragments too weakly. A star marks what is adsorbed. Each fragment is alone in its cell on a clean face, where a film that grows is crowded and rough. Energies are electronic, with no zero-point energy unless they say so. The slab is Mo100, with its lowest 50 atoms held, in a cell of 1.75 nm² by 25 Å, with a dipole correction. Its k-mesh is 2×2 shifted for structures and 3×3 for energies, which are extrapolated from a Gaussian smearing of 0.2 eV. Each energy had a search for lower electronic states. rev-vdW-DF2's also tested for a magnet, and the other methods have spin only where it found one. Free molecules and solids were relaxed in rev-vdW-DF2 too, in cells and meshes of their own, and each method has one cutoff for them and the slab. Atoms count as bonded within 1.22 times the sum of their covalent radii plus 0.1 Å, and hollows of different stacking aren't told apart. Wavenumbers are with the slab held still, so by the reduced mass the stretch of a bond to one of its atoms is too low, by up to about half where that atom is much the lighter.", "search": "The learned potential PET-MAD relaxed 112 starts, which were made by bringing the free molecule down onto the face, and as that could put its centre on the slab, 72 more that were docked. It then tried 96 changes to the lowest. Another learned potential relaxed 144 more starts. DFT relaxed 4 of the proposed structures.", "known_errors": ["Against 9 binding energies of H, O and small molecules on Ru, Rh and Ir, derived from measurements, the mean absolute error was 0.33 eV (29% of the mean size) in rev-vdW-DF2, 0.49 (43%) in r²SCAN+rVV10, 0.33 (29%) in optB88-vdW and 0.29 (25%) in RPBE. In rev-vdW-DF2, all of them were too strong. RPBE's error is mostly that of NH₃ and two alkanes, which it binds too weakly or not at all. In rev-vdW-DF2, 7 differences between them of over 0.2 eV (0.61 on average) were 25% off, and 100% had the right sign. So rev-vdW-DF2 missed our pass mark (0.2 eV and 25%, with differences under 50% off and 85% right in sign). Trends between faces are barely tested. No measured case had a halogen, a precursor or a large ligand, or was on Mo or a compound.", "In all 26 whole reactions that were checked against tabulated enthalpies (of metal halides, carbonyls and RuO₄), all four methods put the way from the gaseous precursor to the film too far uphill, by a mean 1.6 to 1.9 eV a molecule (47% to 57% of the mean size). Their spread doesn't show this error, and how it's shared among the steps is unknown.", "A random 75 early fragments were searched again, about three times as hard and from another seed. In rev-vdW-DF2 that found a state over 0.1 eV lower (3% of a mean formation energy) in 6 of them, by at most 0.8 eV. The larger ones among them had had about 50 to 65 starts on PET-MAD, where later ones have 112."], "first_starts_that_became_something_else_on_PET-MAD": {"MoCp(CO)3* + H*": 29, "MoHCp(CO)2* + CO*": 6, "MoH(cyclo[CCHCHCHCH])(CO)3* + H*": 5, "MoCp(CO)2* + CO* + H*": 4, "others": 5}, "adsorption_energy_eV": {"reaction": "MoHCp(CO)3(g) → MoHCp(CO)3*", "rev-vdW-DF2": -5.47, "r²SCAN+rVV10": -5.98, "optB88-vdW": -5.23, "RPBE": -2.89, "range": "3.09 eV, 63% of their mean size (0.75 eV without RPBE)", "signs": "agree"}, "formation_energy_eV": {"reaction": "Mo(solid) + 8 CH4(g) + 3 H2O(g) → MoHCp(CO)3* + 16 H2(g)", "rev-vdW-DF2": 5.91, "r²SCAN+rVV10": 6.92, "optB88-vdW": 5.82, "RPBE": 9.29, "range": "3.47 eV, 50% of their mean size (1.10 eV without RPBE)", "signs": "agree"}, "desorption": {"about": "Whole, by detailed balance with an ideal gas, assuming that every collision sticks with no barrier, on 15 sites a nm². It may react sooner. The adsorbate's atoms vibrate harmonically on a rigid slab, with imaginary modes and those under 50 cm⁻¹ raised to that, which understates the entropy of what is loosely bound.", "°C": [200, 300, 400], "rev-vdW-DF2_zero_point_change_on_adsorbing_eV": -0.08, "free_energy_of_adsorption_at_10_Pa_eV": {"rev-vdW-DF2": [-3.91, -3.57, -3.23], "r²SCAN+rVV10": [-4.42, -4.08, -3.74], "optB88-vdW": [-3.67, -3.33, -2.99], "RPBE": [-1.33, -0.99, -0.65]}, "log10_rate_constant_per_s": {"rev-vdW-DF2": [-38.0, -27.7, -20.6], "r²SCAN+rVV10": [-43.4, -32.2, -24.4], "optB88-vdW": [-35.4, -25.6, -18.8], "RPBE": [-10.5, -5.0, -1.2], "range": [32.9, 27.2, 23.2], "range_without_RPBE": [8.0, 6.6, 5.6]}}, "in_rev-vdW-DF2": {"bonded": "Mo to 3 Mo; C to 3 Mo (×2); O to 2 Mo (×2); C to 2 Mo; O to 1 Mo; H to 1 Mo", "bonds_to_the_slab_Å": {"Mo1–Mo(s)": [2.85, 2.91, 2.93], "C12–Mo(s)": [2.14, 2.22, 2.39], "O13–Mo(s)": [2.15, 2.25], "C14–Mo(s)": [2.08, 2.28], "O15–Mo(s)": [2.19], "C16–Mo(s)": [2.16, 2.27, 2.31], "O17–Mo(s)": [2.13, 2.29], "H18–Mo(s)": [1.87]}, "own_bonds_Å": {"Mo1–C2": 2.32, "Mo1–C4": 2.35, "C2–C4": 1.43, "Mo1–C6": 2.35, "C4–C6": 1.42, "Mo1–C8": 2.32, "C6–C8": 1.43, "Mo1–C10": 2.31, "C2–C10": 1.43, "C8–C10": 1.43, "Mo1–C12": 2.06, "C12–O13": 1.36, "Mo1–C14": 2.2, "C14–O15": 1.26, "Mo1–C16": 2.06, "C16–O17": 1.36, "Mo1–H18": 1.92}, "bader_charge_e": -2.77, "bader_charges_e": {"Mo1": 1.32, "C2": -0.12, "C4": -0.11, "C6": -0.12, "C8": -0.12, "C10": -0.12, "C12": -0.24, "O13": -1.08, "C14": 0.14, "O15": -1.12, "C16": -0.26, "O17": -1.08}, "work_function_eV": {"clean": 4.84, "with_it": 4.3}, "d_band_centre_of_the_bonded_atoms_when_clean_eV": -0.2, "largest_move_of_a_slab_atom_Å": 0.22, "wavenumbers_cm-1": "55 66 69 100 143 151 159 228 241 271 292 303 312 348 356 368 371 377 406 440 465 484 492 564 594 599 695 811 819 823 824 841 899 904 914 995 1001 1038 1048 1052 1059 1107 1246 1300 1347 1350 1356 1411 1415 3137 3139 3149 3152 3159", "poses_and_their_eV_above_it_on_the_structures_mesh": [["Mo to 3 Mo; C to 3 Mo (×2); O to 2 Mo (×2); C to 2 Mo; O to 1 Mo; H to 1 Mo", 0.0], ["Mo to 3 Mo; C to 3 Mo; O to 2 Mo; C to 2 Mo; O to 1 Mo; H to 3 Mo", 0.79]], "structure_Å": "Mo1 0.00 0.00 2.44; C2 -1.16 -0.66 4.34; H3 -1.98 -1.36 4.26; C4 0.21 -0.98 4.57; H5 0.62 -1.98 4.69; C6 0.95 0.23 4.57; H7 2.03 0.32 4.69; C8 0.04 1.31 4.35; H9 0.30 2.37 4.28; C10 -1.27 0.76 4.21; H11 -2.18 1.32 4.01; C12 -0.04 1.81 1.45; O13 -0.46 3.06 1.75; C14 1.17 -1.75 1.79; O15 2.27 -2.18 2.21; C16 -1.69 -0.65 1.46; O17 -3.01 -0.68 1.76; H18 1.83 0.31 1.96; Mo(s) -0.18 -1.88 0.22; Mo(s) -1.12 0.75 -0.07; Mo(s) 1.67 0.75 0.15; Mo(s) 0.78 3.29 0.01; Mo(s) -1.99 3.35 0.12; Mo(s) 2.65 -1.95 0.07; Mo(s) -2.91 -1.91 0.01; Mo(s) -3.86 0.68 0.12"}, "doubts": ["Some of these results are doubtful; see the notes after them."], "notes_on_the_results": {"doubts": ["In DFT 1 of its 4 starts didn't stay whole, and the lowest of those became MoCp(CO)3* + H*, so this minimum may be a high and short-lived one, whose energy is no guide to how strongly the face binds it."]}, "run_times": ["a search for a fragment's poses with the learned potential PET-MAD (118 atoms): 1,747 s on 16 vCPUs (AMD EPYC).", "relaxations with a learned potential, and not DFT (118 atoms): 48 s on one shared H100.", "rev-vdW-DF2 relaxation of a slab, 5 runs (100 to 118 atoms): 112 to 1,216 s each on 16 vCPUs (AMD EPYC, Intel Xeon).", "rev-vdW-DF2 single point on a slab, with a search for lower electronic states, 3 runs (100 to 118 atoms): 64 to 1,784 s each on 16 vCPUs (AMD EPYC, Intel Xeon).", "r²SCAN+rVV10 single point on a slab, with a search for lower electronic states, 2 runs (100 to 118 atoms): 253 to 859 s each on 16 vCPUs (AMD EPYC, Intel Xeon).", "optB88-vdW single point on a slab, with a search for lower electronic states, 2 runs (100 to 118 atoms): 78 to 184 s each on 16 vCPUs (AMD EPYC, Intel Xeon).", "RPBE single point on a slab, with a search for lower electronic states, 2 runs (100 to 118 atoms): 63 to 152 s each on 16 vCPUs (AMD EPYC, Intel Xeon).", "rev-vdW-DF2 force constants of an adsorbate by finite differences in the DFT code, 3 runs (118 atoms): 1,201 to 5,502 s each on 16 vCPUs (AMD EPYC, Intel Xeon)."]}